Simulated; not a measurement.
{"series": "Aluminides of one structure (C15) with 67% Al", "what_changes": "the metal", "about": "These values are gathered from the members' own records, and the series may have further members that aren't given here. A pair of members is compared in the methods that have both. The methods disagree on it if two put it in opposite orders, each by more than any stated margin, and it's otherwise too close to tell if one is within that margin. Signs are counted likewise. A percentage is null where the mean size is within the margin. Agreement between methods doesn't show that they're right.", "quantities": [{"quantity": "the mean ρλ at 295 K, in 1e-16 Ω m²", "methods_and_checks": ["Plane-wave PAW DFT in our DFT code, on perfect crystals, each at its functional's own 0 K lattice."], "members": [{"member": "Cu (fcc), as the reference", "r²SCAN": 6.57, "PBEsol": 6.52, "RPBE": 6.92, "r²SCAN with spin–orbit coupling": 6.58, "LAK": 6.59, "TASK": 6.57, "HSE06": 6.58, "r²SCAN in VASP": 6.57}, {"member": "Al2Ca (C15)", "note": "In HSE06 the program warned of a possible lower state, with a gap or unpaired spins, though true metals can get that warning too. A search of the primitive cell found none.", "r²SCAN": 11.7, "PBEsol": 11.4, "RPBE": 11.6, "r²SCAN with spin–orbit coupling": 11.7, "LAK": 11.7, "TASK": 12.3, "HSE06": 11.4}, {"member": "Al2La (C15)", "note": "In HSE06 the program warned of a possible lower state, with a gap or unpaired spins, though true metals can get that warning too. A search of the primitive cell found none.", "r²SCAN": 16.5, "PBEsol": 15.6, "RPBE": 16.3, "r²SCAN with spin–orbit coupling": 16.6, "LAK": 16.8, "TASK": 17.8, "HSE06": 16.0}, {"member": "Al2Lu (C15)", "note": "In HSE06 the program warned of a possible lower state, with a gap or unpaired spins, though true metals can get that warning too. A search of the primitive cell found none.", "r²SCAN": 14.1, "PBEsol": 13.9, "RPBE": 14.0, "r²SCAN with spin–orbit coupling": 14.3, "LAK": 14.0, "TASK": 14.3, "HSE06": 14.4}, {"member": "Al2Sc (C15)", "note": "In HSE06 the program warned of a possible lower state, with a gap or unpaired spins, though true metals can get that warning too. A search of the primitive cell found none.", "r²SCAN": 13.8, "PBEsol": 13.8, "RPBE": 14.1, "r²SCAN with spin–orbit coupling": 13.9, "LAK": 13.8, "TASK": 14.3, "HSE06": 14.0}, {"member": "Al2Y (C15)", "note": "In HSE06 the program warned of a possible lower state, with a gap or unpaired spins, though true metals can get that warning too. A search of the primitive cell found none.", "r²SCAN": 17.5, "PBEsol": 16.9, "RPBE": 17.3, "r²SCAN with spin–orbit coupling": 17.5, "LAK": 18.1, "TASK": 18.4, "HSE06": 18.2}], "agreement": {"margin": 0.05, "PBEsol against r²SCAN": {"on_each_member's_sign": {"agree": 6, "disagree": 0}, "on_each_pair's_order": {"agree": 15, "disagree": 0}, "mean_difference": -0.342, "mean_absolute_difference_as_percent_of_the_mean_size": 2.6, "mean_absolute_difference_in_changes_between_members_as_percent_of_their_mean_size": 9.0}, "RPBE against r²SCAN": {"on_each_member's_sign": {"agree": 6, "disagree": 0}, "on_each_pair's_order": {"agree": 14, "disagree": 1}, "mean_difference": 0.00833, "mean_absolute_difference_as_percent_of_the_mean_size": 1.6, "mean_absolute_difference_in_changes_between_members_as_percent_of_their_mean_size": 6.1}, "r²SCAN with spin–orbit coupling against r²SCAN": {"on_each_member's_sign": {"agree": 6, "disagree": 0}, "on_each_pair's_order": {"agree": 15, "disagree": 0}, "mean_difference": 0.0683, "mean_absolute_difference_as_percent_of_the_mean_size": 0.5, "mean_absolute_difference_in_changes_between_members_as_percent_of_their_mean_size": 2.0}, "LAK against r²SCAN": {"on_each_member's_sign": {"agree": 6, "disagree": 0}, "on_each_pair's_order": {"agree": 15, "disagree": 0}, "mean_difference": 0.137, "mean_absolute_difference_as_percent_of_the_mean_size": 1.3, "mean_absolute_difference_in_changes_between_members_as_percent_of_their_mean_size": 6.4}, "TASK against r²SCAN": {"on_each_member's_sign": {"agree": 6, "disagree": 0}, "on_each_pair's_order": {"agree": 14, "disagree": 0, "too_close_to_tell": 1}, "mean_difference": 0.583, "mean_absolute_difference_as_percent_of_the_mean_size": 4.4, "mean_absolute_difference_in_changes_between_members_as_percent_of_their_mean_size": 12.5}, "HSE06 against r²SCAN": {"on_each_member's_sign": {"agree": 6, "disagree": 0}, "on_each_pair's_order": {"agree": 15, "disagree": 0}, "mean_difference": 0.0683, "mean_absolute_difference_as_percent_of_the_mean_size": 2.5, "mean_absolute_difference_in_changes_between_members_as_percent_of_their_mean_size": 11.5}}}, {"quantity": "the bulk's mean phonon-limited resistivity at 295 K, in µΩ cm", "methods_and_checks": [{"for": ["Cu (fcc), as the reference"], "about": "Plane-wave PAW DFT in our DFT code, on perfect crystals, each at its functional's own 0 K lattice. The linearised Boltzmann equation was solved with harmonic phonons and their couplings from density-functional perturbation theory. It leaves out thermal expansion, anharmonicity, defects, and scattering by other electrons or by spins. A mean resistivity is that of the mean conductivity. A mean free path is the Fermi surface's ρλ over the resistivity, unless it's weighted by the current. This method passed its lab check on elemental metals. At room temperature the main method differed from the measured phonon-limited resistivities of 7 nonmagnetic cubic metals by 8% on average (6 too low), and gave no value for one hexagonal one. In the one magnet, whose scattering by spins it leaves out, it was 55% too low. It differed from less certain values for Ru by 13% on average (all too low)."}, {"for": ["Al2Ca (C15)", "Al2La (C15)", "Al2Lu (C15)", "Al2Sc (C15)", "Al2Y (C15)"], "about": "Plane-wave PAW DFT in our DFT code, on perfect crystals, each at its functional's own 0 K lattice. The linearised Boltzmann equation was solved with harmonic phonons and their couplings from density-functional perturbation theory. It leaves out thermal expansion, anharmonicity, defects, and scattering by other electrons or by spins. A mean resistivity is that of the mean conductivity. A mean free path is the Fermi surface's ρλ over the resistivity, unless it's weighted by the current. This method missed its lab check. At room temperature the main method differed from the measured phonon-limited resistivities of 10 compounds by a factor of 1.6 on average (7 too low). Studies of one compound can differ by 70%. It differed from 16 less certain values, most of which include defects' resistance, by a factor of 1.9 on average (15 too low)."}], "members": [{"member": "Cu (fcc), as the reference", "r²SCAN": 1.66, "PBEsol": 1.62, "RPBE": 1.87}, {"member": "Al2Ca (C15)", "r²SCAN": 9.91, "PBEsol": 10.2, "RPBE": 10.7}, {"member": "Al2La (C15)", "r²SCAN": 51.3, "PBEsol": 49.9, "RPBE": 56.5, "r²SCAN with spin–orbit coupling": 52.1}, {"member": "Al2Lu (C15)", "r²SCAN": 20.5, "PBEsol": 24.3, "RPBE": 23.0, "r²SCAN with spin–orbit coupling": 20.9}, {"member": "Al2Sc (C15)", "r²SCAN": 15.9, "PBEsol": 18.4, "RPBE": 19.0}, {"member": "Al2Y (C15)", "r²SCAN": 28.1, "PBEsol": 34.2, "RPBE": 31.3, "r²SCAN with spin–orbit coupling": 28.1}], "agreement": {"margin": 0.05, "PBEsol against r²SCAN": {"on_each_member's_sign": {"agree": 6, "disagree": 0}, "on_each_pair's_order": {"agree": 15, "disagree": 0}, "mean_difference": 1.88, "mean_absolute_difference_as_percent_of_the_mean_size": 11.1, "mean_absolute_difference_in_changes_between_members_as_percent_of_their_mean_size": 16.7}, "RPBE against r²SCAN": {"on_each_member's_sign": {"agree": 6, "disagree": 0}, "on_each_pair's_order": {"agree": 15, "disagree": 0}, "mean_difference": 2.5, "mean_absolute_difference_as_percent_of_the_mean_size": 11.8, "mean_absolute_difference_in_changes_between_members_as_percent_of_their_mean_size": 10.7}, "r²SCAN with spin–orbit coupling against r²SCAN": {"on_each_member's_sign": {"agree": 3, "disagree": 0}, "on_each_pair's_order": {"agree": 3, "disagree": 0}, "mean_difference": 0.4, "mean_absolute_difference_as_percent_of_the_mean_size": 1.2, "mean_absolute_difference_in_changes_between_members_as_percent_of_their_mean_size": 2.6}}}, {"quantity": "the mean resistivity of a 10 nm square line with diffuse walls at 295 K, in µΩ cm", "methods_and_checks": ["Plane-wave PAW DFT in our DFT code, on perfect crystals, each at its functional's own 0 K lattice. Each film or square line is a flawless single crystal at 295 K, with the bulk's bands, and with walls that are assumed to scatter every electron diffusely. Grain boundaries, liners, surface states and confinement are left out, so the narrowest widths only show that model's limit. It's solved in the relaxation-time approximation, in which each state takes the transport time of the nearest patch of the Fermi surface in the bulk's full Boltzmann solution for scattering by phonons. A mean is over 192 evenly spread orientations, as for long grains in series. This model passed its lab check on elemental metals' films. With diffuse faces the main method differed from 16 measured rises in resistivity of thin single-crystal films, of 6 elemental metals and nearly all from one laboratory, by 39% on average (12 too low), where our limit for passing is 50%, and gave about half of the one magnet's. It differed from 12 less certain values by a factor of 1.5 on average. An earlier study of this model missed a stricter limit on more films. Lines are unchecked. No compound has a firm check."], "members": [{"member": "Cu (fcc), as the reference", "r²SCAN": 8.12, "PBEsol": 8.03, "RPBE": 8.68}, {"member": "Al2Ca (C15)", "r²SCAN": 21.0, "PBEsol": 21.0, "RPBE": 21.7}, {"member": "Al2La (C15)", "r²SCAN": 67.5, "PBEsol": 64.8, "RPBE": 72.2, "r²SCAN with spin–orbit coupling": 68.4}, {"member": "Al2Lu (C15)", "r²SCAN": 34.9, "PBEsol": 38.6, "RPBE": 37.1, "r²SCAN with spin–orbit coupling": 35.5}, {"member": "Al2Sc (C15)", "r²SCAN": 29.5, "PBEsol": 32.0, "RPBE": 32.8}, {"member": "Al2Y (C15)", "r²SCAN": 46.4, "PBEsol": 52.2, "RPBE": 49.3, "r²SCAN with spin–orbit coupling": 46.4}], "agreement": {"margin": 0.2, "PBEsol against r²SCAN": {"on_each_member's_sign": {"agree": 6, "disagree": 0}, "on_each_pair's_order": {"agree": 15, "disagree": 0}, "mean_difference": 1.54, "mean_absolute_difference_as_percent_of_the_mean_size": 7.1, "mean_absolute_difference_in_changes_between_members_as_percent_of_their_mean_size": 14.9}, "RPBE against r²SCAN": {"on_each_member's_sign": {"agree": 6, "disagree": 0}, "on_each_pair's_order": {"agree": 15, "disagree": 0}, "mean_difference": 2.39, "mean_absolute_difference_as_percent_of_the_mean_size": 6.9, "mean_absolute_difference_in_changes_between_members_as_percent_of_their_mean_size": 7.7}, "r²SCAN with spin–orbit coupling against r²SCAN": {"on_each_member's_sign": {"agree": 3, "disagree": 0}, "on_each_pair's_order": {"agree": 3, "disagree": 0}, "mean_difference": 0.5, "mean_absolute_difference_as_percent_of_the_mean_size": 1.0, "mean_absolute_difference_in_changes_between_members_as_percent_of_their_mean_size": 2.8}}}]}